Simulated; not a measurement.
{"formula": "CsRb2ZnF6", "space_group": "P2_1/c", "property": "electric field gradients and quadrupole couplings", "method": {"name": "r²SCAN", "program": "dft", "known_error": "In our tests on 74 crystals, none a known magnet or with a U, 83 quadrupole couplings lay typically 10% from the measured ones, but small ones can be far off, and in four salts with nearly degenerate d orbitals Fe's Mössbauer splittings were mostly 1.6 to 3 times too large."}, "notes": ["The gradients are for atoms at rest. Vzz is the tensor's principal value of largest size. A coupling is the size of eQVzz/h, for the isotope's tabulated quadrupole moment Q (Stone, IAEA, INDC(NDS)-0833, 2021). A site's number counts its element's sites in the structure's order.", "The gradients are those of the magnetic state, whose order, uneven filling of the orbitals or slight distortion can give a site a gradient or an asymmetry that the structure's symmetry forbids. Where it makes a site's atoms differ, the largest is given. An NQR line leaves out the hyperfine field of that order, which would split it.", "The remaining notes are on the crystal's structure and ground state.", "Without a U, r²SCAN can turn an insulating oxide or halide with moments into a metal.", "r²SCAN can give a metal moments that are too large, or that the real one lacks, and can choose the wrong order."], "caution": "Some of these results are doubtful; see the notes after them.", "values": {"sites": {"Cs": {"Vzz_1e21_V_per_m2": -3.17, "asymmetry": 0.44, "isotope": "133Cs", "quadrupole_coupling_size_MHz": 0.263, "highest_NQR_line_MHz": 0.055}, "Rb": {"Vzz_1e21_V_per_m2": -2.57, "asymmetry": 0.95, "isotope": "87Rb", "quadrupole_coupling_size_MHz": 8.3, "highest_NQR_line_MHz": 4.73}, "Zn": {"Vzz_1e21_V_per_m2": -4.71, "asymmetry": 0.23, "Vzz_axis": "towards a neighbouring F", "isotope": "67Zn", "quadrupole_coupling_size_MHz": 13.9, "highest_NQR_line_MHz": 4.13}, "F1": {"Vzz_1e21_V_per_m2": 13.2, "asymmetry": 0.01}, "F2": {"Vzz_1e21_V_per_m2": 13.4, "asymmetry": 0.05}, "F3": {"Vzz_1e21_V_per_m2": 9.5, "asymmetry": 0.1}}}, "structure": {"cell": {"a": 6.399, "b": 6.705, "c": 11.073, "beta": 124.98}, "sites": [["Cs", "2a", 0, 0, 0], ["Rb", "4e", 0.2641, 0.045, 0.7476], ["Zn", "2d", 0.5, 0, 0.5], ["F", "4e", 0.2055, 0.0559, 0.3038], ["F", "4e", 0.2951, 0.6651, 0.0358], ["F", "4e", 0.4142, 0.237, 0.5738]], "relaxed_in": "r²SCAN", "starting_structure": "a calculated one from the Alexandria database"}, "ground_state": {"method": "r²SCAN", "program": "dft", "energy_above_hull_meV_per_atom": 39, "magnetic_order": "ferromagnetic", "kind_of_order_is_decided_in_this_method": false}, "notes_on_the_results": {"notes": ["At Cs, Rb, F1, F2 and F3, a coarser mesh of k-points may change the gradient by up to a quarter, or by 0.04 × 10²¹ V/m² where it is small.", "Where the asymmetry is near 1, Vzz's sign and axis say little.", "The remaining notes are on the crystal's structure and ground state.", "The magnetic order is undecided, since the lowest states are too close to rank with confidence."]}, "run_times": {"this_property": ["r²SCAN single point with electric field gradients, 2 runs (20 atoms, spin-polarised): 68 s (240 k-points) and 3.2 min (480 k-points) on 16 vCPUs (Intel Xeon)."]}}